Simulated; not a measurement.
{"formula": "TiNb2O7", "space_group": "Cm", "property": "effective masses", "method": {"name": "r²SCAN without spin–orbit coupling or phonons, as the bare bands' conductivity masses, averaged over each edge's carriers at 300 K", "program": "The DFT code and BoltzTraP2 26.3.1", "known_error": "We have no test on bands as narrow as its holes', whose masses depend strongly on the functional, and whose real carriers often hop as small polarons, while in our tests the electrons' masses of 12 semiconductors were 8% off HSE06's."}, "notes": ["A carrier's mass is the harmonic mean over directions.", "The distance to the next band is the least at one k-point, among the states within 0.1 eV of the edge.", "A density-of-states mass gives the effective density of states at 300 K, and can lie under the conductivity mass where a band isn't parabolic.", "Values are capped at 50 mₑ. A heavier mass is only rough, and the interpolation's noise can make it far too light.", "Coordinates of k are in the reciprocal axes of the conventional cell.", "The remaining notes are on the crystal's structure and ground state.", "The gap in r²SCAN is typically 20 to 30% too narrow, by our tests."], "values": {"electron_mass_mₑ": 1.2, "electron_masses_by_direction_mₑ": {"along b": 0.56, "at 8° from c": 1.8, "at 8° from the normal to the bc plane": 4.4}, "electron_density_of_states_mass_mₑ": 1.5, "effective_density_of_conduction_states_at_300_K_per_cm3": 4.4e+19, "conduction_bottom_at": "Γ", "distance_to_the_next_conduction_band_eV": 0.19, "hole_mass_mₑ": 13, "hole_masses_by_direction_mₑ": {"along b": 4.5, "at 21° from the normal to the ab plane": "over 50", "along [10−1]": "over 50"}, "hole_density_of_states_mass_mₑ": 10, "effective_density_of_valence_states_at_300_K_per_cm3": 8.4e+20, "valence_top_at": "zone-boundary point k = (0.5, 0.5, −0.5)", "distance_to_the_next_valence_band_eV": 0.21}, "structure": {"cell": {"a": 20.558, "b": 3.809, "c": 11.908, "beta": 120.61}, "sites": [["Ti", "2a", 0, 0, 0], ["Ti", "2a", 0.2161, 0, 0.728], ["Ti", "2a", 0.5937, 0, 0.725], ["Nb", "2a", 0.1106, 0, 0.3647], ["Nb", "2a", 0.1772, 0, 0.9891], ["Nb", "2a", 0.2931, 0, 0.3643], ["Nb", "2a", 0.3684, 0, 0.9897], ["Nb", "2a", 0.4126, 0, 0.7351], ["Nb", "2a", 0.4772, 0, 0.3646], ["O", "2a", 0.0013, 0, 0.3614], ["O", "2a", 0.0431, 0, 0.1683], ["O", "2a", 0.0839, 0, 0.9817], ["O", "2a", 0.1198, 0, 0.7646], ["O", "2a", 0.1669, 0, 0.5494], ["O", "2a", 0.193, 0, 0.3443], ["O", "2a", 0.2432, 0, 0.163], ["O", "2a", 0.2675, 0, 0.9433], ["O", "2a", 0.3165, 0, 0.7797], ["O", "2a", 0.3437, 0, 0.5578], ["O", "2a", 0.3922, 0, 0.3744], ["O", "2a", 0.4184, 0, 0.17], ["O", "2a", 0.4667, 0, 0.9569], ["O", "2a", 0.5035, 0, 0.7405], ["O", "2a", 0.5424, 0, 0.5525], ["O", "2a", 0.5832, 0, 0.3574], ["O", "2a", 0.6654, 0, 0.9398], ["O", "2a", 0.6946, 0, 0.7358], ["O", "2a", 0.7924, 0, 0.356], ["O", "2a", 0.8907, 0, 0.9834], ["O", "2a", 0.9214, 0, 0.7829]], "relaxed_in": "r²SCAN", "starting_structure": "a calculated one from the Materials Project"}, "ground_state": {"method": "r²SCAN", "program": "dft", "energy_above_hull_meV_per_atom": 9, "magnetic_order": "none"}, "notes_on_the_results": {"notes": ["Holes, whose edge lies at the zone-boundary point k = (0.5, 0.5, −0.5): 4.55 mₑ along b, 66 at 21° from the normal to the ab plane and 270 along [10−1], with a harmonic mean of 12.6. Their density-of-states mass, with all bands and valleys, is 10.4 mₑ. At the edge's own wavevector, the next band lies 0.22 eV lower. Among the states within 0.1 eV of the edge, that vertical distance falls to about 0.21 eV."]}, "run_times": {"this_property": ["r²SCAN single point with band energies, 5 runs (30 atoms, 24 k-points): from 19 s (bands at 43 k-points) to 91 s (bands at 320 k-points) on 16 vCPUs (AMD EPYC), summing to 4.9 min.", "BoltzTraP2, band interpolation and Boltzmann transport (30 atoms, 8 bands, 512 irreducible k-points): 5 s on 4 vCPUs (AMD EPYC).", "Together these used 78 vCPU-minutes."]}}